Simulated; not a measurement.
{"formula": "Ni8SnAs2", "space_group": "P-1", "property": "electric field gradients and quadrupole couplings", "method": {"name": "r²SCAN", "program": "our DFT code", "known_error": "In our tests on 74 crystals, 83 quadrupole couplings of various elements lay typically 10% from the measured ones, and within 25% four times in five, though small ones can be far off."}, "notes": ["The gradients are for atoms at rest. Vzz is the tensor's principal value of largest size. A coupling is the size of eQVzz/h, for the isotope's tabulated quadrupole moment Q (Stone, IAEA, INDC(NDS)-0833, 2021). A site's number counts its element's sites in the structure's order.", "Spin–orbit coupling is left out, which can move the gradients at and beside Sn. In our tests it moved some heavy elements' by next to nothing, and Bi's in Bi₂Se₃ by over half.", "The gradient at Ni1, Ni2, Ni3 and Ni4 is less sure than the known error says. In our repeats of gradients over 0.3 × 10²¹ V/m² that passed our other checks, our DFT code's and VASP's sizes differed by over a quarter at 17 of 48 sites of Ni and 12 of 44 of Ir, against 4% of all others."], "caution": "Some of these results are doubtful; see the notes after them.", "structure": {"cell": {"a": 4.462, "b": 5.037, "c": 6.773, "alpha": 108.19, "beta": 106.91, "gamma": 97.83}, "sites": [["Ni", "2i", 0.1909, 0.9481, 0.38], ["Ni", "2i", 0.2032, 0.4585, 0.3602], ["Ni", "2i", 0.2697, 0.6024, 0.0233], ["Ni", "2i", 0.375, 0.8745, 0.7596], ["Sn", "1a", 0, 0, 0], ["As", "2i", 0.3008, 0.3595, 0.6814]], "relaxed_in": "r²SCAN", "starting_structure": "a calculated one from the Alexandria database"}, "values": {"sites": {"Ni1": {"Vzz_1e21_V_per_m2": -2.88, "asymmetry": 0.69, "isotope": "61Ni", "quadrupole_coupling_size_MHz": 11.3, "highest_NQR_line_MHz": 6.07}, "Ni2": {"Vzz_1e21_V_per_m2": -2.18, "asymmetry": 0.58, "isotope": "61Ni", "quadrupole_coupling_size_MHz": 8.53, "highest_NQR_line_MHz": 4.49}, "Ni3": {"Vzz_1e21_V_per_m2": -4.12, "asymmetry": 0.29, "isotope": "61Ni", "quadrupole_coupling_size_MHz": 16.1, "highest_NQR_line_MHz": 8.18}, "Ni4": {"Vzz_1e21_V_per_m2": 2.43, "asymmetry": 0.44, "isotope": "61Ni", "quadrupole_coupling_size_MHz": 9.52, "highest_NQR_line_MHz": 4.91}, "Sn": {"Vzz_1e21_V_per_m2": 18.1, "asymmetry": 0.19}, "As": {"Vzz_1e21_V_per_m2": -7.88, "asymmetry": 0.65, "Vzz_axis": "at 37° to its shortest bond (to Ni)", "isotope": "75As", "quadrupole_coupling_size_MHz": 59.2, "highest_NQR_line_MHz": 31.6}}}, "ground_state": {"method": "r²SCAN", "program": "our DFT code", "energy_above_hull_meV_per_atom": 34, "magnetic_order": "none"}, "notes_on_the_results": {"notes": ["By Löwdin's projections, As's p orbital along the axis of Vzz holds 1.31 electrons, and the two across it 1.26 each on average. These counts move charge from anions to cations, so they compare only between sites with like neighbours, and to about 0.03 electron. In our tests an imbalance of under 0.2 electron followed the gradient poorly.", "At Ni1, Ni2, Ni3, Ni4 and Sn, a coarser mesh of k-points may change the gradient by up to a quarter, or by 0.04 × 10²¹ V/m² where it is small."]}, "run_times": {"this_property": ["Our DFT code, r²SCAN single point with electric field gradients, 2 runs (11 atoms): 38 s (700 k-points) and 60 s (1,440 k-points) on 16 vCPUs (AMD EPYC).", "Our DFT code, r²SCAN single point (11 atoms, 700 k-points): 49 s on 16 vCPUs (AMD EPYC).", "Together these used 39 vCPU-minutes."]}}